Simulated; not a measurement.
{"title": "Diffusion of Ir through hexagonal MoC, by C vacancies", "series": ["Guests in hexagonal MoC, on the C site", "Ir in conducting carbides, on a non-metal's site"], "method": "Plane-wave PAW DFT in our DFT code, in a neutral periodic cell of the ideal crystal, of fixed size, at 0 K, with no zero-point energy or spin–orbit coupling. The learned potential PET-OMat-S 1.0 proposed starting structures, and gives none of the values. r²SCAN relaxed them with quicker settings: a 2×2×2 k-mesh, a smearing of 0.2 eV, coarser grids, larger cores for a host's late metals, and plane waves that fade out around 390 eV. r²SCAN's energies are single points at those structures, on a 6×6×6 mesh (interpolated from a coarser one) with that cutoff at 570 eV and a search for lower electronic and magnetic states, and are extrapolated from a smearing of 0.1 eV to none. PBEsol, RPBE and optB86b-vdW gave single points on the coarse mesh, with spin only where r²SCAN has moments and with those structures stretched to each one's own lattice, and take r²SCAN's correction for the mesh.", "search": "The potential found 16 forms and tried 112 paths between them. r²SCAN then made 19 relaxations, screened the saddles that could matter by single points, and made 13 climbing-image elastic bands, from bent starts. No saddle's vibrations were calculated. The search allows one vacancy, within 5.1 Å of the guest, and at most one host atom on a wrong site, so it leaves out clusters of vacancies. This is diffusion through the perfect lattice, while in a real film grain boundaries are often much faster.", "definitions": "The migration barrier is the highest saddle of the lowest path found on which the guest can travel without end, over the defect's lowest form. The pair has to travel as a whole, so the vacancy must also get round the guest, or leave it and come back. A binding energy is positive where the two attract. The activation energies are the highest saddle over the lone guest on its site, with and without the cost of making the vacancy, and hold at low temperature while few guests are paired. But where a vacancy costs less than the binding energy, most guests on these sites are paired in equilibrium, so the one with equilibrium vacancies counts from the pair, and equals the migration barrier. Clusters aren't allowed for. A guest that prefers another sort of site has to pay that difference too. A removed host atom goes to a reservoir at either of two limits. Each is where the host meets that pure element (body-centred cubic Mo; diamond) or, if that comes first, where the other element's vacancies cost nothing. Each method has its own limits, which are named as in r²SCAN. These are outer bounds, which ignore antisites, the host's other compounds and any that the guest would form. A relaxation volume is by how much the defect would swell the crystal at a fixed shape (which the bulk modulus also assumes), and directions are on the conventional cell's three axes.", "known_errors": "Against measurements, the main method's activation energies with equilibrium vacancies, taken at a pure element's chemical potential or midway between the two and not at these records' narrower limits, were 51% off on average (2.25 eV, and at worst 101% too high, for Mo in MoSi₂) for 10 cases in TiC, ZrC, NbC, NiAl, MoSi₂, TiSi₂, CoSi₂ and TiN, and 9 were too high. That misses our mark for the values. The other functionals erred alike. The cell's size and the search's limits explain a part. The rest, which wasn't tested, is probably that real samples are off stoichiometry, and diffuse by clusters of defects or along boundaries. So diffusion in a real film may be many decades faster. The barrier wasn't checked apart from the other terms. In tests, a final mesh 1.6 times as dense moved 9 barriers by 0.01 eV on average (0.4% of their size, and 0.03 eV at most), and 21 vacancies' formation energies by 0.03 eV on average (1.4% of their size, and 0.13 eV at most). Cells of twice the size moved 14 barriers by 0.09 eV on average (3.0% of their size, and 0.39 eV at most), and 12 vacancies' formation energies by 0.07 eV on average (2.3% of their size, and 0.29 eV at most). VASP in our DFT code's place moved 7 barriers by 0.01 eV on average (0.3% of their size, and 0.02 eV at most), and 4 vacancies' formation energies by 0.01 eV on average (0.3% of their size, and 0.02 eV at most). The search can miss a lower path or form. Of 53 routes that a test searched again, twice as hard and with other potentials, 4 ended with a saddle or a resting form over 0.1 eV lower, and 2 with one that much higher, by up to 23% of the barrier. Binding energies are less sure in proportion. The denser mesh moved 7 of them by 0.03 eV on average (9% of their size, and 0.06 eV at most), and the larger cells moved 10 by 0.04 eV (10%, and 0.14 eV at most).", "doubts": ["Some of these results are doubtful; see the notes after them."], "host": {"name": "hexagonal MoC", "structure": "WC type", "space_group": "P-6m2 (187)", "r²SCAN lattice constants, Å": [2.912, 2.912, 2.817], "r²SCAN bulk modulus, GPa": 365, "supercell": "128 sites, at least 11.27 Å from their images", "formation energy, eV per atom": {"r²SCAN": -0.21, "PBEsol": -0.22, "RPBE": -0.18, "optB86b-vdW": -0.22}, "r²SCAN mean Bader charges, e": {"Mo": 1.34, "C": -1.34}, "r²SCAN chemical potentials, in eV from the pure elements'": {"Mo-rich": {"Mo": 0.0, "C": -0.43}, "C-rich": {"Mo": -0.43, "C": 0.0}}}, "values": {"migration barrier, eV": {"r²SCAN": 3.24, "PBEsol": 3.18, "RPBE": 2.95, "optB86b-vdW": 3.16}, "vacancy's formation energy, eV": {"against pure C": {"r²SCAN": 2.1, "PBEsol": 2.12, "RPBE": 1.87, "optB86b-vdW": 2.12}, "Mo-rich": {"r²SCAN": 1.68, "PBEsol": 1.67, "RPBE": 1.5, "optB86b-vdW": 1.67}, "C-rich": {"r²SCAN": 2.1, "PBEsol": 2.12, "RPBE": 1.87, "optB86b-vdW": 2.12}}, "activation energy with equilibrium vacancies, eV": {"Mo-rich": {"r²SCAN": 3.7, "PBEsol": 3.59, "RPBE": 3.31, "optB86b-vdW": 3.58}, "C-rich": {"r²SCAN": 4.12, "PBEsol": 4.04, "RPBE": 3.68, "optB86b-vdW": 4.03}}, "binding energy of the lowest pair, eV": {"r²SCAN": 1.22, "PBEsol": 1.26, "RPBE": 1.14, "optB86b-vdW": 1.25}, "activation energy at a fixed concentration of vacancies, eV": {"r²SCAN": 2.02, "PBEsol": 1.92, "RPBE": 1.81, "optB86b-vdW": 1.91}, "r²SCAN binding energy of a pair 5.04 Å apart, partly with the quicker settings, eV": 0.21, "the path's highest hop that moves the guest": {"in which": "the guest moves 0.99 Å", "its top over the lowest pair, eV": {"r²SCAN": 1.55, "PBEsol": 1.5, "RPBE": 1.41, "optB86b-vdW": 1.48}}, "directions": "That barrier is for travel within the (0 0 1) plane or any equivalent. A vacancy that goes further than 5.1 Å from the guest wasn't tried, and might open more directions at that barrier.", "migration barrier in all three dimensions (an upper bound), eV": {"r²SCAN": 4.48, "PBEsol": 4.59, "RPBE": 4.16, "optB86b-vdW": 4.46}, "agreement": "r²SCAN, PBEsol, RPBE and optB86b-vdW put the migration barrier from 2.95 to 3.24 eV, a spread of 9% of r²SCAN's value."}, "rates": {"about": "Each is log₁₀ of a rate in s⁻¹, as ν exp(−E/kT) with that functional's energy. ν is 11 THz, the frequency in a sine-shaped well of the limiting hop's r²SCAN height, length and mass. That leaves out the entropy and the number of equivalent hops, which can add two or more decades, and an error of 0.1 eV is 0.75 decades at 400 °C.", "one pair's passages over the highest saddle": {"100 °C": {"r²SCAN": -30.7, "PBEsol": -29.9, "RPBE": -26.8, "optB86b-vdW": -29.7}, "400 °C": {"r²SCAN": -11.2, "PBEsol": -10.8, "RPBE": -9.1, "optB86b-vdW": -10.6}, "800 °C": {"r²SCAN": -2.2, "PBEsol": -1.9, "RPBE": -0.8, "optB86b-vdW": -1.8}}}, "the lowest form, in r²SCAN": {"form": "The guest lies off the sites, 0.81 Å from the nearest. Empty or shared sites: C (0.8 Å from the guest), Mo (1.4 Å from the guest), C (3.3 Å from the guest). An atom of Mo (2.4 Å from the guest) lies off the sites, 2.07 Å from an atom of C.", "guest's nearest atoms' distances, Å": {"C": [2.37, 2.48, 2.51, 3.05, 3.06], "Mo": [2.39, 2.4, 2.41, 2.41, 2.81, 2.82]}, "guest's Bader charge, e": -0.69, "guest's Bader volume, Å³": 16.4, "guest's moment, μB": 0.0, "relaxation volume, Å³": 12.2, "atoms around the guest (x y z from it, Å)": "C 0.00 0.61 -2.29; Mo 0.00 -1.18 2.07; Mo 0.32 -1.80 -1.55; Mo -1.56 1.56 -0.96; Mo 1.56 1.58 -0.95; C -1.47 -1.93 0.53; C 1.50 -1.95 0.51; Mo 1.47 1.44 1.92; Mo -1.48 1.44 1.93; C -2.94 0.64 0.53; C 2.95 0.64 0.54; Mo -2.89 -1.06 -0.88; Mo 2.94 -1.04 -0.83; C -0.01 0.60 3.31; C -1.57 -1.92 -2.39; C -1.47 3.12 0.52; C 1.47 3.13 0.52"}, "the highest saddle, in r²SCAN": {"on a hop in which": "an atom of C moves 2.97 Å", "that atom's nearest atoms' distances, Å": {"Mo": [2.05, 2.07, 2.36, 2.36, 2.4, 2.41], "Ir": [2.1]}, "guest's nearest atoms' distances, Å": {"C": [2.1, 2.29], "Mo": [2.28, 2.36, 2.36, 2.52, 2.61, 2.61]}, "guest's Bader charge, e": -0.52, "guest's Bader volume, Å³": 14.8, "guest's moment, μB": 0.0, "relaxation volume, Å³": 16.3, "atoms around the guest (x y z from it, Å)": "C 1.78 -1.03 0.45; Mo -1.74 1.00 -1.08; C 0.12 -0.07 -2.29; Mo 0.19 -2.14 -0.98; Mo 1.95 0.90 -0.98; Mo -1.44 0.83 1.90; Mo 1.56 0.79 1.93; Mo 0.10 -1.75 1.93; C -1.41 2.53 0.50; C -2.89 -0.05 0.50; C -1.34 -2.63 0.49; C 1.60 2.47 0.49; C 0.08 -0.05 3.28; Mo 0.12 3.29 -0.93; Mo -2.79 -1.75 -0.93"}, "path": {"about": "Energies here are r²SCAN's with the quicker settings, over form A, which is the lowest with the final ones. These hops can be repeated without end, and each round advances the guest by 2.52 Å along [1 -1 0] on average.", "forms": {"A": {"energy, eV": 0.0, "form": "The guest lies off the sites, 0.81 Å from the nearest. Empty or shared sites: C (0.8 Å from the guest), Mo (1.4 Å from the guest), C (3.3 Å from the guest). An atom of Mo (2.4 Å from the guest) lies off the sites, 2.07 Å from an atom of C."}, "B": {"energy, eV": 0.71, "form": "The guest is on a site of C, 0.45 Å from its centre. Empty site: C (2.8 Å from the guest)."}, "C": {"energy, eV": 2.39, "form": "The guest is on a site of C, 0.48 Å from its centre. Empty or shared sites: C (2.7 Å from the guest), C (2.7 Å from the guest). An atom of C (3.2 Å from the guest) lies off the sites, 1.5 Å from an atom of C."}, "D": {"energy, eV": 0.84, "form": "The guest lies off the sites, 1.02 Å from the nearest. Empty sites: C (1.0 Å from the guest), C (2.0 Å from the guest)."}}, "hops": [{"from": "B", "to": "C", "in which": "an atom of C moves 1.74 Å", "top, eV": 3.02}, {"from": "C", "to": "B", "in which": "an atom of C moves 1.74 Å", "top, eV": 3.02}, {"from": "B", "to": "B", "in which": "an atom of C moves 2.97 Å", "top, eV": 3.21}, {"from": "B", "to": "D", "in which": "the guest moves 0.99 Å", "top, eV": 1.52}, {"from": "D", "to": "D", "in which": "the guest moves 1.04 Å", "top, eV": 1.39}, {"from": "D", "to": "B", "in which": "the guest moves 0.99 Å", "top, eV": 1.52}]}, "notes_on_the_results": {"doubts": ["In r²SCAN the guest and a vacancy on the C sites still attract by 0.21 eV when 5.04 Å apart. If that comes from the cell's size, that site's solution, binding and activation energies are off by up to as much.", "A host atom's hop limits the path, and atoms can take wrong sites well under its top. Cycles with two host atoms on wrong sites weren't tried, so the barrier is an upper bound.", "The host's atoms are arranged otherwise in the lowest pair than round the lone vacancy. The other methods take r²SCAN's choice for each, which may itself make their binding energies differ."]}, "run_times": ["r²SCAN relaxation of the perfect supercell, in our DFT code (128 atoms): 54 s on 16 vCPUs (AMD EPYC).", "r²SCAN single points at the full cutoff, on the fine mesh with a search for lower electronic states, and on the coarse mesh, in our DFT code, 8 runs (127 to 128 atoms): 33 to 59 s each on one H100.", "single points in PBEsol, RPBE, optB86b-vdW, in our DFT code, 4 runs (127 to 128 atoms): 10 to 33 s each on one H100.", "relaxations of a reference crystal or molecule in each functional, in our DFT code, 8 runs (1 to 8 atoms): 8 to 29 s each on 8 vCPUs (AMD EPYC, AMD EPYC 9755, Intel Xeon, Intel Xeon 6975P-C).", "a search for forms and paths with the learned potential PET-OMat-S 1.0, which only proposes structures (127 atoms): 1,941 s on 8 vCPUs (AMD EPYC).", "a stretch of the search for the lowest path, which is many r²SCAN relaxations and elastic bands, in our DFT code (127 atoms): 342 s on one H100.", "a search for single sites' forms with the learned potential PET-OMat-S 1.0, which only proposes structures, 2 runs (127 to 128 atoms): 60 to 516 s each on 4 vCPUs (AMD EPYC, Intel Xeon).", "r²SCAN relaxations of one site, in our DFT code, 2 runs (127 to 128 atoms): 56 to 354 s each on 8 vCPUs (AMD EPYC, AMD EPYC 9755)."]}